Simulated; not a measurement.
{"formula": "ZrTi2Ni2Pd2As4", "space_group": "Pm", "property": "band gap", "method": {"name": "HSE06, without phonons or spin–orbit coupling", "program": "dft", "known_error": "In our tests HSE06 closed several narrow gaps, of up to 0.3 eV, and an optical one of 0.75 eV. A zero can also be false where the real crystal has a lower symmetry."}, "values": {"band_gap_eV": 0.0}, "structure": {"cell": {"a": 6.393, "b": 3.749, "c": 7.441, "beta": 91.83}, "sites": [["Zr", "1a", 0, 0, 0], ["Ti", "1a", 0.5002, 0, 0.1235], ["Ti", "1b", 0.9282, 0.5, 0.6241], ["Ni", "1b", 0.3156, 0.5, 0.8728], ["Ni", "1b", 0.8309, 0.5, 0.255], ["Pd", "1a", 0.0988, 0, 0.3784], ["Pd", "1a", 0.6101, 0, 0.7338], ["As", "1a", 0.2159, 0, 0.6952], ["As", "1a", 0.7002, 0, 0.4168], ["As", "1b", 0.2364, 0.5, 0.1886], ["As", "1b", 0.6982, 0.5, 0.9472]], "relaxed_in": "r²SCAN", "starting_structure": "a calculated one from the Open Quantum Materials Database"}, "ground_state": {"method": "r²SCAN", "program": "dft", "energy_above_hull_meV_per_atom": 40, "band_gap_eV": 0.0, "magnetic_order": "none"}, "notes_on_the_results": {"notes": ["The valence and conduction bands overlap, by at least 0.50 eV."]}, "run_times": {"this_property": ["HSE06 single point with band energies (11 atoms, 105 k-points, bands at 16 k-points): 63 s on 16 vCPUs (Intel Xeon)."]}}